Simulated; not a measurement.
{"formula": "Y2Ni3RhGa4", "space_group": "P-4m2", "property": "relaxed structure and formation energy", "method": {"name": "r²SCAN", "program": "dft", "known_error": "On alloys and other crystals with few anions or none in our tests, it missed measured formation enthalpies by 0.05 eV per atom and volumes by 1.5% on average. Its competing phases and elements may have used any of our builds. Put on one zero, their energies agreed within 0.13 meV per atom in nine of ten, but about one magnetic run in fifty ended in another state."}, "notes": ["A learned potential took the relaxation's first steps, and DFT finished it. No distortion of lower symmetry was looked for, except any that an order of spins or orbitals brings, so the crystal may be unstable against one.", "The hull is built from a list of measured and predicted phases of these elements, in the same method. Most of those were relaxed by a learned potential and then loosely by DFT, which in a few left the potential's cell as it was.", "In our tests the cohesive energies of 22 transition metals missed by 0.4 eV per atom on average, and a compound carries its elements' errors in proportion.", "The states at the Fermi level are averaged over about 0.1 eV.", "A label such as Ni1 counts that element's sites, in the structure's order.", "The formation energy is relative to hcp Y (ferromagnetic in r²SCAN, unlike the real metal; the moments lower that metal by about 40 meV per Y atom), ferromagnetic fcc Ni, fcc Rh and α-Ga.", "Our list of phases has no other structure of this formula, so none was compared."], "values": {"formation_energy_eV_per_atom": -0.68, "energy_above_hull_meV_per_atom": 14, "cohesive_energy_eV_per_atom": 4.58, "band_gap_eV": 0.0, "states_at_fermi_level_per_eV_per_atom": 0.59, "unenhanced_sommerfeld_coefficient_mJ_per_K2_per_mol_of_atoms": 1.38, "density_g_per_cm3": 7.48, "volume_Å3_per_atom": 16.33, "magnetic_order": "none", "dimensions_of_bonding": 3, "is_polar": false, "nearest_neighbours_Å": {"Ni–Ga": 2.33, "Rh–Ga": 2.43, "Y–Ni": 3.1}, "neighbours": {"Y": "6 Ni (4 at 3.10 and 2 at 3.22 Å), 8 Ga (4 at 3.10 and 4 at 3.18 Å) and 2 Rh at 3.22 Å", "Ni1": "4 Ga at 2.43 Å, 4 Rh at 2.88 Å and 4 Y at 3.22 Å [distorted cuboctahedron]", "Ni2": "5 Ga (1 at 2.33 and 4 at 2.40 Å) and 4 Y at 3.10 Å", "Rh": "4 Ga at 2.43 Å, 4 Ni at 2.88 Å and 4 Y at 3.22 Å [distorted cuboctahedron]", "Ga1 and Ga2": "4 Ni at 2.40 Å, 4 Ga at 2.88 Å and 4 Y at 3.18 Å [distorted cuboctahedron]", "Ga3": "3 Ni (1 at 2.33 and 2 at 2.43 Å), 2 Rh at 2.43 Å and 4 Y at 3.10 Å"}, "shortest_distances_of_other_pairs_Å": {"Ni–Ni": 3.84}, "lowest_mixture_of_other_formulas": [{"formula": "YNi3Ga2", "space_group": "P-62m", "share_of_atoms": 0.525, "formation_energy_eV_per_atom": -0.566, "structure_is_by_analogy": true}, {"formula": "Y2Rh3Ga5", "space_group": "Ibam", "share_of_atoms": 0.25, "formation_energy_eV_per_atom": -0.876, "structure_is_from": "OQMD"}, {"formula": "YNiGa2", "space_group": "Cmmm", "share_of_atoms": 0.15, "formation_energy_eV_per_atom": -0.708, "structure_is_by_analogy": true}, {"formula": "YRhGa", "space_group": "Pnma", "share_of_atoms": 0.075, "formation_energy_eV_per_atom": -0.943, "structure_is_from": "the Materials Project"}], "energy_above_that_mixture_meV_per_atom": 14}, "structure": {"cell": {"a": 4.068, "c": 9.869}, "sites": [["Y", "2g", 0, 0.5, 0.2527], ["Ni", "1a", 0, 0, 0], ["Ni", "2g", 0, 0.5, 0.6292], ["Rh", "1b", 0.5, 0.5, 0], ["Ga", "1c", 0.5, 0.5, 0.5], ["Ga", "1d", 0, 0, 0.5], ["Ga", "2g", 0, 0.5, 0.8654]], "relaxed_in": "r²SCAN", "before_relaxation": {"source": "a calculated one from the Alexandria database", "space_group": "P-4m2", "cell": {"a": 4.085, "c": 10.062}, "sites": [["Y", "2g", 0, 0.5, 0.2537], ["Ni", "1a", 0, 0, 0], ["Ni", "2g", 0, 0.5, 0.6305], ["Rh", "1b", 0.5, 0.5, 0], ["Ga", "1c", 0.5, 0.5, 0.5], ["Ga", "1d", 0, 0, 0.5], ["Ga", "2g", 0, 0.5, 0.8645]]}}, "notes_on_the_results": {"notes": ["The YNi₃Ga₂ in the mixture lies 14 meV per atom below a measured form, which is in space group P6/mmm (COD 1523637).", "The YNiGa₂ in the mixture lies 14 meV per atom below a measured form, which is in space group Cmcm (COD 1523101).", "No lower state came from starting with parallel or opposed spins."]}, "run_times": {"relaxation_and_ground_state": ["The learned potential PET-OMat, first guess at the structure, which DFT may not use (10 atoms): 7 s on 4 vCPUs (Intel Xeon).", "r²SCAN single point, 10 runs: from 11 s (10 atoms, 196 k-points, light settings) to 55 s (20 atoms, 98 k-points, spin-polarised, light settings) on 4 vCPUs, summing to 4.5 min.", "r²SCAN single point, 2 runs (20 atoms, 108 k-points, spin-polarised, light settings): 28 to 31 s each on 16 vCPUs (AMD EPYC).", "r²SCAN relaxation, 2 runs (10 atoms, 5 steps): 12 s (256 k-points) and 21 s (576 k-points) on 16 vCPUs (AMD EPYC).", "r²SCAN single point with band energies (10 atoms, 256 k-points, bands at 148 k-points): 14 s on 16 vCPUs (AMD EPYC).", "Together these used 47 vCPU-minutes."]}}